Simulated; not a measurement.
{"property": "capture of carriers at a defect's level", "host": "Hf₀.₅Zr₀.₅O₂ in hafnia's polar orthorhombic form, with Hf and Zr in alternate (001) planes", "formula": "HfZrO4", "space_group": "Pc", "defect": "an interstitial N", "symbol": "N_i", "level": "(+3/+2)", "method": "Every value is calculated by DFT, and not measured, in our plane-wave PAW DFT code. Each is under its method's name: the screened hybrid HSE06; DD-r²SCAN, which is r²SCAN with a share of 1/ε∞ = 0.205 of unscreened exact exchange; the middle-range hybrid HISS; or plain r²SCAN, whose gap is too narrow. The cell has 144 sites, on r²SCAN's lattice, with one mean-value k-point and smooth cutoffs centred on 510 eV (HSE06 and HISS) and 540 eV (DD-r²SCAN and r²SCAN). Each charge's start came from a search of many sites, shapes and spins in r²SCAN and HSE06. HSE06 relaxed those starts. To find two states that a downhill path joins, one charge's structure is then given the other charge and relaxed. Each method relaxed both states at those spins, and followed each along the line through the minima, with closed shells kept unpolarised. Lower electronic states were searched for at both minima's structures, and not at the other points. The points take a looser SCF tolerance than the default, which moved a test's energy by under 0.2 meV. Where the carrier leaves its orbital on the defect, the difference of the two curves is extended as a straight line. Levels have Kumagai and Oba's correction (Phys. Rev. B 89, 195205), and count from that method's own band edges. The ions beyond the cell are added, as a second vibration that a point charge displaces, to the relaxation energies, Huang–Rhys factors, light, barriers and cross-sections. Cross-sections follow Alkauskas, Yan and Van de Walle (Phys. Rev. B 90, 075202), on each method's anharmonic curves. All take HSE06's electron–phonon coupling with the bands within 26 meV of the edge, uncorrected for the cell's charge, and a point charge's Sommerfeld factor at HSE06's harmonic mean mass. That analysis is by our own code. There is no spin–orbit coupling, dispersion term, vibrational entropy or narrowing of the gap by vibrations.", "lab_check": {"result": "This kind missed most of the marks that were set before it was compared with measurements. Only its levels passed. The figures are HSE06's, mostly for Si, Ge and GaN, and no gate oxide or silicon nitride was checked.", "levels": "Passed in HSE06 and DD-r²SCAN, and missed in the other two. 55 of 57 were found, and missed by 0.13 eV on average (10% of the gap), and by up to 0.67. DD-r²SCAN's missed by 0.13, HISS's by 0.18 and r²SCAN's by 0.28. Differences within a host missed by 0.14 eV, which is 90% of their mean size, though those over 0.2 eV had the right sign in 93% of pairs. The only three in oxides (Ga₂O₃ and ZnO) were all about 0.4 eV too shallow (34 to 71% of their depth). HSE06's gaps of GaN and AlN are 8% too narrow, and the other hybrids' 5 to 16% too wide. Oxides' gaps may be further off.", "relaxation_energies": "Missed. 20 were too large by 0.17 eV on average (53% of the measured mean), as an offset and not a factor, and the other hybrids' were larger still. In GaN about 0.07 eV of that comes from how the measured ones are defined. Changes within a host were good to 28%, and those over 0.1 eV had the right sign in 96% of pairs. Ten phonon energies were 37% too low, largely as they leave out the ions beyond the cell.", "light": "Missed. All 16 energies were too low, by 0.45 eV on average (17%; DD-r²SCAN's missed by 12% and HISS's by 11%) and by up to 1.3 in ZnO, though changes over 0.2 eV within a host all had the right sign. Ten widths in GaN were within 11% on average, but their order was unreliable.", "cross_sections": "Missed badly. 30 of 44 got a value. The 16 that release under three times their relaxation energy were off by a median factor of 10, and by up to 10⁵. The other 14 were off by a median factor of about 6,000, and by up to 10¹⁰ or more, nearly all too low, as were all 7 at attractive centres.", "barriers": "Missed. The cross-sections' own had a value for only 11, which missed by 0.02 eV on average, or as much as their size. Of the 16 classical barriers on the curves, 8 were under 0.1 eV, and the rest were 0.12 to 2.3 eV. So a high barrier or a small cross-section here doesn't show that the real capture is slow."}, "known_error": "A random sample, of 69 levels of 25 defects, was repeated in HSE06 in a cell about twice as large, at one k-point. In gaps over 2 eV the levels moved by 0.3% of the gap on average, the relaxation energies by 1.5% of their mean and the barriers by 5% of theirs. In narrower gaps those were 1.3%, 7% and 27%, the last mostly in a few cases. Cross-sections typically moved under twofold, but at worst by over 10⁵ (in Ge). By the later, fuller set of those repeats, about one in nine distances between the minima, and one in seven Huang–Rhys factors, moved by 10% or more. Searching 26 crossings in all coordinates changed their barriers by about 20% of their mean, and lowered 5 by over 0.1 eV. In a small cell, VASP's HSE06 repeated 172 sums of the two relaxation energies to 0.3% of their mean in the wider gaps, and to 0.5% in the narrower. In one more it ended in another electronic state, and was 55% higher. A barrier that rests on an extended curve is rough. Searching 47 defects again, with three times the random moves, found a state that was over 0.1 eV lower at 5 of their 154 stable charges (3%), all in oxides.", "definitions": "Q is the mass-weighted distance along the straight line from the higher charge's minimum (x = 0) to the lower's (x = 1). A charge's relaxation energy is its energy at the other's structure above its own minimum. Its phonon energy is from the cell's curvature along Q about that minimum, and its Huang–Rhys factor counts the phonons in its relaxation. A barrier on the curves is the least classical energy at which the two states meet, with the carrier at its band's edge. Tunnelling or a crossing off the line can make a real activation energy far lower, and a repulsive centre's field adds to it. Marcus's is (released − λ)²/4λ, for the mean relaxation energy λ, where the two are within twofold. A capture is inverted if it releases more than the final charge's relaxation energy. Light's energies are vertical ones, between the level and that band's edge. They're given where they lie in the gap and both charges keep the carrier on the defect, and don't show that it glows. A width is at half height, for a Gaussian. It takes one vibration along the line for all those in the cell, and so is narrower than they would give wherever soft and stiff ones both take part. A cross-section is for direct capture by many phonons alone, into one final structure, and is the coefficient over √(3kT/m), with the density-of-states mass. It leaves out capture through excited or hydrogen-like states, other vibrations, Auger capture and light, so a real one can be far larger. The carrier is taken to be in its band, though many oxides trap holes by themselves. A host's atom between the sites, with an empty site beside it, has sometimes just swung aside by about 1 Å, with its bonds whole. A small v is a vacancy.", "notes_with_values_in_HSE06_unless_they_name_another_method": ["In this host HSE06 traps a hole with no defect, about 0.35 eV from its band's edge. So a defect binds one only by as much as its level is deeper than that.", "Some of these results are doubtful; see the notes after them."], "band_gap_eV": {"HSE06": 5.62, "DD-r²SCAN": 6.33, "HISS": 6.49, "r²SCAN": 4.47}, "level_above_valence_band_eV": {"HSE06": 1.14, "DD-r²SCAN": 1.34, "HISS": 1.49, "r²SCAN": 0.42}, "distance_between_the_minima_u½Å": {"HSE06": 2.87, "DD-r²SCAN": 2.81, "HISS": 2.92, "r²SCAN": 2.61}, "longest_move_of_an_atom_Å": {"HSE06": 0.34, "DD-r²SCAN": 0.33, "HISS": 0.34, "r²SCAN": 0.31}, "part_of_each_relaxation_energy_from_ions_beyond_the_cell_eV": 0.29, "states": [{"charge": 3, "net_spin_μB": 0, "structure_in_HSE06": "One N lies between the sites, with 2 O at 1.23 to 1.27 Å, 1 Zr at 2.17 Å and 1 Hf at 2.58 Å. Of the host's other atoms, these have drawn apart: Zr–O from 2.16 to 2.93 Å.", "relaxation_energy_eV": {"HSE06": 1.46, "DD-r²SCAN": 1.47, "HISS": 1.62, "r²SCAN": 1.13}, "phonon_energy_meV": {"HSE06": 35, "DD-r²SCAN": 36, "HISS": 35, "r²SCAN": 36}, "Huang_Rhys_factor": {"HSE06": 37.0, "DD-r²SCAN": 37.0, "HISS": 41.0, "r²SCAN": 27.0}}, {"charge": 2, "net_spin_μB": 1, "structure_in_HSE06": "One N lies between the sites, with 2 O at 1.30 to 1.37 Å, 1 Zr at 2.16 Å and 1 Hf at 2.37 Å. Of the host's other atoms, these have drawn together: O–Zr from 3.45 to 2.74 Å. Of the host's other atoms, these have drawn apart: Zr–O from 2.16 to 3.06 Å.", "relaxation_energy_eV": {"HSE06": 1.42, "DD-r²SCAN": 1.46, "HISS": 1.54, "r²SCAN": 1.28}, "phonon_energy_meV": {"HSE06": 40, "DD-r²SCAN": 41, "HISS": 41, "r²SCAN": 40}, "Huang_Rhys_factor": {"HSE06": 32.0, "DD-r²SCAN": 32.0, "HISS": 34.0, "r²SCAN": 28.0}}], "electron_capture": {"reaction": "N_i(+3) + e⁻ → N_i(+2)", "centre": "attractive", "energy_released_eV": {"HSE06": 4.47, "DD-r²SCAN": 4.99, "HISS": 5.01, "r²SCAN": 4.05}, "barrier_rests_on_an_extended_curve_in": "r²SCAN", "barrier_on_the_curves_eV": {"HSE06": "not found, as the level stops moving", "DD-r²SCAN": "not found, as the level stops moving", "HISS": "not found, as the level stops moving", "r²SCAN": "over 2.5"}, "Marcus's_barrier_eV": {"HSE06": 1.6, "DD-r²SCAN": 2.13, "HISS": 1.87, "r²SCAN": 1.68}, "emitted_light_eV": {"HSE06": 3.06, "DD-r²SCAN": 3.54, "HISS": 3.47, "r²SCAN": 2.77}, "its_width_at_0_K_eV": {"HSE06": 0.51, "DD-r²SCAN": 0.53, "HISS": 0.53, "r²SCAN": 0.51}, "doubts_on_the_cross_section": "An attractive centre often captures much faster through its hydrogen-like states.", "direct_multiphonon_cross_section_at_300_K_cm²": {"r²SCAN": "under 1e-24"}, "in_HSE06": {"coupling_eV_per_u½Å": 0.041, "coupling_taken_at": "N_i(+2)", "Sommerfeld_factor_at_300_K": 28.0}}, "hole_capture": {"reaction": "N_i(+2) + h⁺ → N_i(+3)", "centre": "repulsive", "energy_released_eV": {"HSE06": 1.14, "DD-r²SCAN": 1.34, "HISS": 1.49, "r²SCAN": 0.42}, "barrier_on_the_curves_eV": {"HSE06": 0.02, "DD-r²SCAN": 0.0, "HISS": 0.0}, "Marcus's_barrier_eV": {"HSE06": 0.02, "DD-r²SCAN": 0.0, "HISS": 0.0, "r²SCAN": 0.13}, "absorbed_light_that_frees_the_carrier_eV": {"HSE06": 2.56, "DD-r²SCAN": 2.79, "HISS": 3.02, "r²SCAN": 1.7}, "direct_multiphonon_cross_section_at_300_K_cm²": {"HSE06": 1.3e-18, "DD-r²SCAN": 2.3e-18, "HISS": 2.4e-18, "r²SCAN": 9.8e-21}, "its_range_among_the_hybrids_in_decades": 0.3, "in_HSE06": {"coupling_eV_per_u½Å": 0.016, "coupling_taken_at": "N_i(+3)", "Sommerfeld_factor_at_300_K": 0.00048, "coefficient_at_300_K_cm³_per_s": 9.8e-12, "cross_section_cm²": {"150 K": 1.3e-19, "450 K": 3.7e-18}, "its_activation_energy_near_300_K_eV": 0.07}}, "agreement_between_methods": {"the_level_lies": {"in the gap's lower half": "HSE06, DD-r²SCAN, HISS and r²SCAN"}, "the_electron's_capture_is": {"inverted": "HSE06, DD-r²SCAN, HISS and r²SCAN"}, "the_hole's_capture_is": {"not inverted": "HSE06, DD-r²SCAN, HISS and r²SCAN"}, "range_of_λ_among_the_hybrids_as_percent_of_its_mean": 9}, "atoms_in_HSE06": {"orbital_that_takes_the_carrier": "By Löwdin's projections at x = 0.5 and one k-point, which can make like atoms differ, it has 45% on N1 (mostly p), 20% on O1 (mostly p), 12% on O2 (mostly p) and 6% on O3 (mostly p), and 1% on the half of the atoms that is furthest from the defect.", "bonds_and_near_distances_that_change_most_Å_from_+3_to_+2": ["O1–Zr2 3.100 → 2.740", "Hf1–N1 2.581 → 2.367", "Zr1–O1 2.925 → 3.059", "O2–Hf2 2.376 → 2.250", "O1–Hf3 2.408 → 2.296", "O2–N1 1.274 → 1.365"], "columns": "atom | place at x = 0, in Å from the defect's middle | move to x = 1, in Å | moments at x = 0 and 1, in μB | Bader charges likewise", "nearest_atoms": ["N1 | 0.00 0.00 0.00 | -0.11 0.12 0.01 | 0.00 0.50 | 0.50 0.14", "O1 | -0.94 0.24 0.75 | 0.04 -0.18 0.29 | 0.00 0.20 | -0.67 -0.79", "O2 | 1.09 0.57 0.33 | 0.05 -0.04 0.03 | 0.00 0.12 | -0.76 -0.88", "Zr1 | -0.47 -1.11 -1.80 | 0.03 0.04 0.04 | 0.00 0.01 | 2.69 2.70", "O3 | 0.90 -1.98 -0.26 | 0.00 -0.02 -0.03 | 0.00 0.03 | -1.32 -1.36", "O4 | 0.39 0.71 -2.27 | 0.05 -0.02 -0.08 | 0.00 0.02 | -1.33 -1.35", "Hf1 | -0.20 2.20 1.33 | -0.01 -0.10 -0.04 | 0.00 0.04 | 2.71 2.72", "O5 | -1.74 -2.11 -0.27 | 0.00 -0.01 0.01 | 0.00 0.00 | -1.39 -1.39", "Hf2 | 2.56 -1.13 1.11 | -0.04 0.03 -0.03 | 0.00 0.02 | 2.75 2.76", "O6 | 0.33 0.88 2.91 | -0.01 0.04 0.14 | 0.00 0.00 | -1.36 -1.36", "Hf3 | -2.96 -1.03 1.11 | 0.03 0.01 0.01 | 0.00 0.01 | 2.77 2.78", "Zr2 | -0.55 -0.90 3.60 | -0.01 0.01 -0.02 | 0.00 0.01 | 2.76 2.76"]}, "curves_in_HSE06": {"columns": "x | Q in u½Å | the cell's energy in eV above its own minimum, of N_i(+3) | of N_i(+2). Brackets mark a point that the curve leaves out, as one charge's electrons are changing their state there or before it, and a dash one that wasn't obtained.", "points": ["-1.35 | -3.87 | 2.603 | (4.733)", "-1.02 | -2.91 | 1.417 | 3.493", "-0.69 | -1.97 | 0.620 | 2.558", "-0.34 | -0.98 | 0.147 | 1.786", "0.00 | 0.00 | 0.000 | 1.133", "0.25 | 0.72 | 0.074 | 0.708", "0.50 | 1.43 | 0.296 | 0.346", "0.75 | 2.15 | 0.666 | 0.094", "1.00 | 2.87 | 1.175 | 0.000", "1.31 | 3.76 | (1.931) | 0.164", "1.59 | 4.56 | (2.618) | 0.607", "1.89 | 5.42 | (3.334) | 1.386", "2.23 | 6.39 | – | 2.488"]}, "host_crystal": {"primitive_cell_Å": ["0.0000 5.0511 0.0000", "-0.0077 0.0000 5.0781", "5.2654 0.0000 -0.0080"], "supercell_matrix": [[-2, 1, -1], [1, -2, -1], [-1, -2, 1]], "nearest_image_Å": 12.5, "means_over_directions_in_r²SCAN": {"optical_permittivity": 4.88, "static_permittivity": 23.6, "mean_longitudinal_optical_phonon_meV": 83}, "masses_of_one_band_and_valley_in_HSE06": {"electron": {"density_of_states": 1.8, "harmonic_mean": 1.8}, "hole": {"density_of_states": 2.5, "harmonic_mean": 1.7}}}, "notes_on_the_results": {"notes_with_values_in_HSE06_unless_they_name_another_method": ["This N_i(+3) lies 0.35 eV above the lowest that was found at that charge, and so is metastable. The level between the two charges' lowest states is at 1.50 eV from the valence band's edge.", "At the other charge's structure N_i(+3) has a lower electronic state than the one whose values are given: by 0.05 eV in r²SCAN (net spin 0 μB).", "In HSE06, DD-r²SCAN and HISS the level stops moving along the line before it reaches the conduction band. An excited state, which an extended curve may follow, or other motions could still take it there, so this doesn't show that electrons are captured slowly."]}, "run_times": ["HSE06 relaxation and search for lower electronic states in our DFT code, 4 runs (145 atoms): 31 to 48 s each on one H100.", "HSE06 in our DFT code: both charges' relaxations, the points of both curves, and the searches for lower electronic states (145 atoms): 210 s on one H100.", "HSE06 relaxation of the perfect supercell, and band edges in the primitive cell, in our DFT code (144 atoms): 24 s on one H200.", "HSE06 electron–phonon couplings with the band edges in our DFT code (145 atoms): 134 s on one H100.", "DD-r²SCAN in our DFT code: both charges' relaxations, the points of both curves, and the searches for lower electronic states (145 atoms): 300 s on one H100.", "DD-r²SCAN relaxation of the perfect supercell, and band edges in the primitive cell, in our DFT code (144 atoms): 24 s on one H200.", "HISS in our DFT code: both charges' relaxations, the points of both curves, and the searches for lower electronic states (145 atoms): 329 s on one H100.", "HISS relaxation of the perfect supercell, and band edges in the primitive cell, in our DFT code (144 atoms): 34 s on one H200.", "r²SCAN in our DFT code: both charges' relaxations, the points of both curves, and the searches for lower electronic states (145 atoms): 1,226 s on 32 vCPUs (AMD EPYC 9755).", "r²SCAN relaxation of the perfect supercell, and band edges in the primitive cell, in our DFT code (144 atoms): 17 s on 32 vCPUs (AMD EPYC)."]}